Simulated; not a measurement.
{"formula": "ThCd3", "space_group": "P6_3/mmc", "property": "Bader charges", "method": {"name": "r²SCAN, with Bader's analysis of the density", "program": "our DFT code", "known_error": "In our tests on over 100 crystals, our DFT code's and VASP's mean charges of an element differed by 0.01 e in the median, and by about 0.3 e at most, in perchlorates, where our DFT code's match a calculation with all the electrons."}, "notes": ["A Bader charge is not an oxidation state: in a salt it's usually smaller, and in an alloy it also counts how the atoms share the space.", "Our own script averages the atoms' charges, and gives any maximum of the density on a bond between two like atoms of a non-metal or metalloid to those atoms.", "Electrons between the atoms, as in an electride, count as an atom's unless the density has a maximum there.", "The values leave out spin–orbit coupling."], "structure": {"cell": {"a": 6.82, "c": 4.934}, "sites": [["Th", "2c", "1/3", "2/3", 0.25], ["Cd", "6h", 0.845, 0.69, 0.25]], "relaxed_in": "r²SCAN", "starting_structure": "a calculated one from the Materials Project"}, "values": {"mean_charges_e": {"Th": 1.49, "Cd": -0.5}, "mean_basin_volumes_Å3": {"Th": 26.1, "Cd": 24.4}}, "ground_state": {"method": "r²SCAN", "program": "our DFT code", "energy_above_hull_meV_per_atom": 3, "magnetic_order": "none"}, "run_times": {"this_property": ["Our DFT code, r²SCAN single point with Bader charges (8 atoms, 640 k-points): 19 s on 4 vCPUs (AMD EPYC)."]}}